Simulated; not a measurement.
{"formula": "PaFeCoH6", "space_group": "P-6m2", "property": "band gap", "method": {"name": "HSE06, without phonons or spin–orbit coupling", "program": "dft", "known_error": "In our tests HSE06 closed several narrow gaps, of up to 0.3 eV, and an optical one of 0.75 eV. A zero can also be false where the real crystal has a lower symmetry."}, "notes": ["The remaining notes are on the crystal's structure and ground state.", "Few compounds of Pa have been made, so a missing competing phase is likelier than usual.", "A partly filled 5f shell has several states in r²SCAN, and a calculation can end in one that is up to 0.1 eV per atom above the lowest, with another gap and another ranking of the magnetic orders. In our tests, r²SCAN's volumes for metals with moments on uranium, plutonium or americium ran from 6% too small to 15% too large.", "The ground state's moments on protactinium are the spins alone, without the orbital moments that spin–orbit coupling brings. The real moments on protactinium, and their order, may be quite different, and in many such metals they vanish.", "DFT can miss strong correlation in the 5f bands of protactinium, so the real states at the Fermi level may be quite different.", "r²SCAN can give a metal moments that are too large, or that the real one lacks, and can choose the wrong order."], "caution": "Some of these results are doubtful; see the notes after them.", "values": {"band_gap_eV": 0.0}, "structure": {"cell": {"a": 4.325, "c": 4.153}, "sites": [["Pa", "1a", 0, 0, 0], ["Fe", "1d", "1/3", "2/3", 0.5], ["Co", "1f", "2/3", "1/3", 0.5], ["H", "6n", 0.5024, 0.4976, 0.2414]], "relaxed_in": "r²SCAN", "starting_structure": "a calculated one from the Alexandria database"}, "ground_state": {"method": "r²SCAN", "program": "dft", "energy_above_hull_meV_per_atom": 73, "band_gap_eV": 0.0, "band_gap_with_spin_orbit_eV": 0.0, "magnetic_order": "ferrimagnetic", "kind_of_order_is_decided_in_this_method": false}, "notes_on_the_results": {"notes": ["It isn't counted as a half-metal in HSE06: the minority spin has a gap of 0.62 eV, but the Fermi level lies at or beyond its upper edge.", "HSE06's state is the lower of two that were found with the d or f orbitals filled differently, by 10 meV per atom.", "The remaining notes are on the crystal's structure and ground state.", "The magnetic order is undecided, since the lowest states are too close to rank with confidence."]}, "run_times": {"this_property": ["HSE06 single point with band energies, 3 runs (9 atoms, 7×7×7 k-mesh, bands at 11 k-points, spin-polarised): 4.2 to 15 min each on 16 vCPUs, summing to 29 min.", "PBEsol+U single point, 7 runs (9 atoms, 4×4×4 k-mesh, spin-polarised): 8 to 15 s each on 4 vCPUs (Intel Xeon), summing to 83 s.", "PBEsol+U search for the lowest filling of the orbitals (9 atoms, 4×4×4 k-mesh, spin-polarised, light settings): 85 s on 4 vCPUs (Intel Xeon).", "HSE06 single point with band energies, with its SCF unconverged, 2 runs (9 atoms, 7×7×7 k-mesh, bands at 11 k-points, spin-polarised): 62 to 84 s each on 16 vCPUs (Intel Xeon).", "Together these used 8.6 vCPU-hours."]}}